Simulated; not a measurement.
{"formula": "Na3BP2", "space_group": "P2_1/c", "property": "point defect", "of": {"defect": "interstitial Na"}, "method": {"name": "r²SCAN supercell at one k-point, searched from several starting structures in PBEsol, corrected for its size, and set against HSE06's band edges", "program": "VASP 6.6.1, with our DFT code for the band edges and the permittivity, and pydefect 0.10.1 for the correction"}, "notes": ["Charges from +1 to −1 were calculated, in a supercell of 72 atoms whose images lie 11.6 Å apart. There, at one mean-value k-point, away from Γ, VASP relaxed seven defect structures with PBEsol, and then, with r²SCAN, the best at each charge that the defect held. A relaxation stops, often at its first step in the second functional, once it is predicted to gain under 4 meV more in the first or 8 meV in the second, and that gain is counted. One that runs out of steps may have up to 50 meV left. The size correction (after Kumagai and Oba) uses a static permittivity of 7.0 to 12.3 by axis.", "Only its likeliest places were calculated, so a lower one may have been missed. Only the nearest neighbours are listed, so longer bonds may be left out. HSE06 often makes so wide a gap too narrow, by a few tenths of an eV or, in the widest, by over 2 eV, so levels may lie further from one edge or both than is given, and one just inside the true gap may be missed. The edges' error also passes into the formation energies of charged states, and of those with a shallow or localised carrier.", "The remaining notes are on the crystal's structure and ground state.", "The gap in r²SCAN is typically 20 to 30% too narrow, by our tests."], "caution": "Some of these results are doubtful; see the notes after them.", "structure": {"cell": {"a": 6.97, "b": 9.227, "c": 9.112, "beta": 110.91}, "sites": [["Na", "4e", 0.2226, 0.0258, 0.3898], ["Na", "4e", 0.2417, 0.0676, 0.9761], ["Na", "4e", 0.2628, 0.7144, 0.1823], ["B", "4e", 0.226, 0.1715, 0.6821], ["P", "4e", 0.002, 0.7241, 0.3644], ["P", "4e", 0.4475, 0.0605, 0.732]], "relaxed_in": "r²SCAN", "starting_structure": "a measured one from the Crystallography Open Database"}, "values": {"host_band_gap_eV": 2.61, "stable_charges": [1, 0], "further_charges_may_be_stable": true, "transition_levels": [{"charges": "+1/0", "above_valence_band_eV": null, "below_conduction_band_eV": null}], "formation_energy_with_fermi_level_at_valence_band_top_eV": {"+1": -0.92, "0": null, "-1": 4.13}, "formation_energy_with_fermi_level_in_mid_gap_eV": 0.39, "growth_for_these_energies": {"favours_the_defect": "most", "chemical_potentials_from_elements_at_0_K_eV": {"Na": -0.39}, "in_equilibrium_with": ["the phases into which the crystal would decompose, in its place", "solid BP from the Materials Project", "solid Na₃P from the Materials Project", "solid B₆P from the Materials Project"]}, "opposite_growth": {"chemical_potentials_from_elements_at_0_K_eV": {"Na": -0.41}, "in_equilibrium_with": ["the phases into which the crystal would decompose, in its place", "solid Na₃P from the Materials Project", "solid Na₅P₄ (structure by analogy)"], "adds_to_formation_energy_eV": 0.02}, "unpaired_electrons": {"+1": 0, "0": 1}}, "ground_state": {"method": "r²SCAN", "program": "our DFT code", "energy_above_hull_meV_per_atom": 6, "magnetic_order": "none"}, "notes_on_the_results": {"notes": ["Aligned by the mean electrostatic potential, HSE06's valence-band top lies 0.24 eV below r²SCAN's, and its conduction-band bottom 0.06 eV above r²SCAN's, whose gap is 2.31 eV with the supercell's settings. Unless it is said below, a deep level stays put while those edges move, so its depth changes by that edge's shift.", "It isn't known whether the defect can turn negative.", "At a charge of +1, it has 4 P at 2.85 to 3.09 Å, 5 Na at 2.90 to 3.15 Å and 2 B at 2.90 to 3.16 Å. At a charge of 0 the defect has the localised electron. 40% of its orbital is on one B, with 36% in all on two P nearby. The B's 2 bonds to P, of 1.77 Å, lengthen by 0.07 Å. The angle between those two bonds closes from 176° to 148°.", "At a charge of −1 it or the atoms near it can rearrange, but the best such structure that was found misses being stable by 0.61 eV where it comes nearest: it has 2 B at 2.83 to 2.87 Å, 4 P at 2.90 to 3.17 Å and 5 Na at 2.94 to 3.81 Å, and 2 Na atoms have moved 1.3 Å away from it.", "These energies put the crystal 6 meV per atom above its competing phases of other formulas, which is within the functional's error, so it is taken as level with them, which narrows the chemical potentials' range or fixes them. From its element at 0 K, whatever else that would form, it costs 0.39 eV less.", "The following capture's numbers are only for information, and aren't settled, since the energy of one of its two charges isn't. At a charge of 0 the defect can capture a hole from the valence-band top, which frees 1.83 eV. The atoms then move, by 3.1 amu^½ Å in mass-weighted distance, and give 0.90 eV to phonons, so the emission peaks at 0.93 eV. Of that relaxation, 0.19 eV is the correction for the cell's size, mostly for the ions' polarisation beyond it. The motion and its forces are only those within the cell. By the forces that set off that motion, the phonons' mean energy is 51 meV, and so the Huang–Rhys factor is 18. That makes the band 0.50 eV wide at half its height in the cold, and 0.58 eV at 300 K. The two states' parabolas cross 0.24 eV up, which is the classical barrier to capture without light. Any error in HSE06's gap passes into these energies.", "At a charge of 0 the electron is loosely trapped. In our tests such ones came out up to 1.1 eV deeper than in HSE06, so that charge's energy and levels aren't settled.", "These numbers aren't settled, and are only for information. With the Fermi level at the valence-band top, the formation energy came out at 0.91 eV at a charge of 0. A localised carrier's energy is from an orbital of the distorted cell without it, and moves with its band edge from r²SCAN to HSE06. Counted from the valence-band top, the runs put the level (+1/0) at 1.83 eV.", "With the Fermi level less than 0.92 eV above the valence-band top its energy is below zero, so it would form until it had pushed the Fermi level back.", "The remaining notes are on the crystal's structure and ground state.", "An estimate puts this formula's other structure higher. It rests on a stored DFT result in our DFT code's r²SCAN+rVV10, shifted by a fit to the scale of our DFT code's r²SCAN. Only the shift depends on a structure that a learned potential relaxed."], "on_the_method": {"known_error": "This sort of defect wasn't checked systematically, but donors' levels deeper than 0.1 eV were 0.4 eV from measured ones on average, and anion vacancies' 0.6 eV; formation energies were 0.5 eV off for Schottky and Frenkel pairs, nearly all in halides, and a like calculation of neutral oxygen vacancies was 0.8 eV off."}}, "run_times": {"this_property": ["Our DFT code, r²SCAN single point (24 atoms, 20 k-points): 23 s on 4 vCPUs (AMD EPYC 7R43).", "Our DFT code, HSE06 single point with band energies (24 atoms, 20 k-points, bands at 4 k-points): 3.0 min on 32 vCPUs (Intel Xeon).", "Our DFT code, r²SCAN single point with band energies (24 atoms, 40 k-points, bands at 4 k-points): 9 s on 16 vCPUs (AMD EPYC).", "Our DFT code, r²SCAN DFPT Γ-point phonons, permittivity and Born charges with their ground state (24 atoms, 24 k-points, further k-points of its own for the field's response): 60 s on 16 vCPUs (AMD EPYC).", "pydefect, finite-size charge corrections, 15 runs: 2 to 3 s each on 4 vCPUs (AMD EPYC), summing to 36 s.", "Its runs, timed or not, include those on the perfect crystal, and any on an element, but not those behind its hull of competing phases."]}}